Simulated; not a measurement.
{"formula": "BaSrAu2", "space_group": "P4/mmm", "property": "orbital make-up of the electronic states", "method": {"name": "r²SCAN, with Löwdin's projections of the states", "program": "our DFT code", "known_error": "In our tests on 61 crystals, our DFT code and VASP agreed within 0.05 eV on a centre and 1 point on a share nine times in ten, but another choice of orbitals often changes a share by 10 to 60% of itself, and typically moves a centre by 0.1 eV, or by 0.3 for an early metal's d and 0.7 for a metal's p."}, "notes": ["Our DFT code projects the states on free atoms' orbitals, made orthogonal by Löwdin's method, and our own script averages over energy, so counts and shares are approximate.", "A shell's centre is the mean energy of the middle 80% of its filled states, over all its element's atoms, and its marks are the means around their 10% and 90% points. Its count includes its share of the bonds, so a formally empty shell has one too.", "Energies are from the Fermi level, and states are counted down to −12 eV, or −17 for Ba 5p. A shell may have gaps between its marks, so its centre is a mean and needn't be a level. Weight in a distant band can pull a mark far out, and the centre too.", "Densities of states are of both spins, and are converged to about 5%, except beside narrow peaks and in dips. Those at the Fermi level are averaged over about 0.1 eV, so beside a steep edge they take in its tail.", "The rest of the states lies in shells that aren't named, such as most elements' outer s, or in no orbital, as between the atoms. Most metals' empty p shells aren't projected on, so their neighbours' counts and shares take in part of that weight.", "The empty d shells of Ba and Sr are projected on for the shares, and not for the counts.", "The d shells of Ba and Sr are wide enough to take in part of the neighbours' states, so their weight at the Fermi level can be too high.", "These states are calculated without spin–orbit coupling, which would split Au 5d and Ba 5p."], "structure": {"cell": {"a": 3.907, "c": 7.754}, "sites": [["Ba", "1a", 0, 0, 0], ["Sr", "1b", 0, 0, 0.5], ["Au", "2h", 0.5, 0.5, 0.2683]], "relaxed_in": "r²SCAN", "starting_structure": "a calculated one from the Alexandria database"}, "values": {"filled_shells": {"Ba 5p": {"electrons_per_atom": 6.0, "centre_eV": -14.3, "lower_mark_eV": -14.7, "upper_mark_eV": -13.9}, "Au 5d": {"electrons_per_atom": 9.9, "centre_eV": -4.6, "lower_mark_eV": -5.0, "upper_mark_eV": -4.1}}, "states_at_the_fermi_level_per_eV_per_atom": 0.67, "mean_states_per_eV_per_atom_in_ranges_from_the_fermi_level": {"−1.5 to 0 eV": 0.33, "−0.3 to 0 eV": 0.61, "0 to 0.3 eV": 0.79, "0 to 1.5 eV": 0.72}, "shares_at_the_fermi_level_percent": {"Ba 5d": 37, "Sr 4d": 27, "Au 5d": 4, "the rest": 32}, "states_at_the_fermi_level_per_eV_per_atom_of_its_element": {"Ba 5d": 0.98, "Sr 4d": 0.73, "Au 5d": 0.048}}, "ground_state": {"method": "r²SCAN", "program": "our DFT code", "energy_above_hull_meV_per_atom": 44, "magnetic_order": "none"}, "notes_on_the_results": {"notes": ["Within 1.5 eV of the Fermi level the density of states, per eV and atom and averaged over about 0.1 eV, is highest (1.03) at the upper end of that range. Within 1.5 eV of the Fermi level it is lowest (0.056) at the lower end of that range.", "The remaining notes are on the crystal's structure and ground state.", "Another structure of this formula, one from Alexandria in space group Amm2, lies 31 meV per atom below the crystal."]}, "run_times": {"this_property": ["Our DFT code, r²SCAN single point with density of states, 2 runs (4 atoms, 405 k-points, 2,601-point k-mesh for the density of states): 17 to 18 s each on 4 vCPUs (AMD EPYC).", "Of these, the runs added for the analysis of the shells (methods run: r²SCAN) used 72 vCPU-seconds.", "Of these, the runs added for the analysis of the Fermi level (methods run: r²SCAN) used 68 vCPU-seconds.", "A calculation may also rest on runs that weren't added for it."]}}